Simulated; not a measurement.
{"formula": "Cd4PoSe3", "space_group": "Pmm2", "property": "electric field gradients and quadrupole couplings", "method": {"name": "r²SCAN+rVV10", "program": "dft", "known_error": "In our tests on 74 crystals, 83 quadrupole couplings of various elements lay typically 10% from the measured ones, and within 25% four times in five, though small ones can be far off."}, "notes": ["The gradients are for atoms at rest. Vzz is the tensor's principal value of largest size. A site's number counts its element's sites in the structure's order.", "Spin–orbit coupling is left out, which can move the gradients at and beside Po. In our tests it moved some heavy elements' by next to nothing, and Bi's in Bi₂Se₃ by over half.", "We haven't compared a gradient at Po with measurement, so the known error doesn't cover it.", "The remaining notes are on the crystal's structure and ground state.", "Nearly all the compounds of Po from which the hull is built are copies of like elements' compounds, so a missing competing phase is likelier than usual.", "Without spin–orbit coupling, the gap in r²SCAN+rVV10 of a compound of Pb, Bi or Po can be far wider than the real one, as it is in PbTe and Bi₂Te₃.", "With spin–orbit coupling a gap in r²SCAN+rVV10 is usually too narrow, so it needn't be nearer the real one than the gap without."], "caution": "Some of these results are doubtful; see the notes after them.", "structure": {"cell": {"a": 4.418, "b": 8.854, "c": 6.231}, "sites": [["Cd", "1a", 0, 0, 0], ["Cd", "1b", 0, 0.5, 0.0537], ["Cd", "2h", 0.5, 0.2671, 0.5541], ["Po", "1c", 0.5, 0, 0.2926], ["Se", "1d", 0.5, 0.5, 0.2895], ["Se", "2g", 0, 0.2619, 0.7917]], "relaxed_in": "r²SCAN+rVV10", "starting_structure": "a guess, made by putting other elements into another crystal's structure, with its cell estimated from like compounds, by learned potentials and a fit to DFT's volumes"}, "values": {"sites": {"Cd1": {"Vzz_1e21_V_per_m2": -2.71, "asymmetry": 0.43, "Vzz_axis": "along b"}, "Cd2": {"Vzz_1e21_V_per_m2": -0.85, "asymmetry": 0.87, "Vzz_axis": "along a"}, "Cd3": {"Vzz_1e21_V_per_m2": 1.92, "asymmetry": 0.1, "Vzz_axis": "towards a neighbouring Po"}, "Po": {"Vzz_1e21_V_per_m2": -17.3, "asymmetry": 0.74}, "Se1": {"Vzz_1e21_V_per_m2": -3.59, "asymmetry": 0.1}, "Se2": {"Vzz_1e21_V_per_m2": -3.18, "asymmetry": 0.1}}}, "ground_state": {"method": "r²SCAN+rVV10", "program": "dft", "energy_above_hull_meV_per_atom": 17, "magnetic_order": "none"}, "notes_on_the_results": {"notes": ["Where the asymmetry is near 1, Vzz's sign and axis say little."]}, "run_times": {"this_property": ["r²SCAN+rVV10 single point with electric field gradients (8 atoms, 144 k-points): 51 s on 4 vCPUs (Intel Xeon)."]}}